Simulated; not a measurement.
{"formula": "Rb2K5Au3O2", "space_group": "I4/mmm", "property": "Bader charges", "method": {"name": "r²SCAN, with Bader's analysis of the density", "program": "our DFT code", "known_error": "In our tests on over 100 crystals, our DFT code's and VASP's mean charges of an element differed by 0.01 e in the median, and by about 0.3 e at most, in perchlorates, where our DFT code's match a calculation with all the electrons."}, "notes": ["A Bader charge is not an oxidation state: in a salt it's usually smaller, and in an alloy it also counts how the atoms share the space.", "Our own script averages the atoms' charges, and gives any maximum of the density on a bond between two like atoms of a non-metal or metalloid to those atoms.", "The values leave out spin–orbit coupling.", "The remaining notes are on the crystal's structure and ground state.", "In an intermetallic compound, boride, carbide or silicide of a transition metal, the gap in r²SCAN can be too wide as well as too narrow."], "values": {"mean_charges_e": {"Rb": 0.78, "K": 0.78, "Au": -0.83, "O": -1.48}, "mean_basin_volumes_Å3": {"Rb": 31.1, "K": 21.9, "Au": 53.1, "O": 20.9}}, "structure": {"cell": {"a": 5.225, "c": 27.674}, "sites": [["Rb", "4e", 0, 0, 0.1919], ["K", "2a", 0, 0, 0], ["K", "8g", 0, 0.5, 0.0934], ["Au", "2b", 0, 0, 0.5], ["Au", "4e", 0, 0, 0.3205], ["O", "4e", 0, 0, 0.095]], "relaxed_in": "r²SCAN", "starting_structure": "a calculated one from the Alexandria database"}, "ground_state": {"method": "r²SCAN", "program": "our DFT code", "energy_above_hull_meV_per_atom": 15, "magnetic_order": "none"}, "run_times": {"this_property": ["Our DFT code, r²SCAN single point with Bader charges (12 atoms, 100 k-points): 9 s on 4 vCPUs (AMD EPYC)."]}}